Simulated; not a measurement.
{"series": "Core levels after adsorption of NiCp2 on the close-packed faces of bare metals", "what_changes": "the metal", "about": "These values are gathered from the members' own records, and the series may have further members that aren't given here. A pair of members is compared in the methods that have both. The methods disagree on it if two put it in opposite orders, each by more than any stated margin, and it's otherwise too close to tell if one is within that margin. Signs are counted likewise. A percentage is null where the mean size is within the margin. Agreement between methods doesn't show that they're right.", "quantities": [{"quantity": "Ni 2p3/2 binding energy from the Fermi level, in eV", "methods_and_checks": ["Plane-wave PAW DFT in VASP 6.6.1, as the difference of total energies with and without a core hole, corrected on a surface for the hole's periodic images. Each functional takes the same structure, which r²SCAN+rVV10 in our DFT code relaxed, mostly from a learned potential's proposal. Each element's binding energies are tied to one measured line, so the functionals' agreement on their size shows little, and it's their changes between members that test them. The runs have a frozen core, and on our test molecules r²SCAN's 2p shifts of Al, Si, P and S were on average 6 to 7% larger than all-electron PySCF's, by up to 0.6 eV, and some metals' were off by as large a share or more. A small shift whose initial- and final-state parts nearly cancel can be off by a larger one. A member with unlike atoms of an element gives the sort that its note names. Unless the quantity names an element, that atom can be of another element from one member to the next, as the one that binds comes first. Outside metals each face has its own zero, its vacuum level, so a change of binding energy between faces includes that of their potentials, and spectra wouldn't show it as it stands. Members can differ in their site and coverage, and their own records have the known errors."], "members": [{"member": "bare Mo(110)", "note": "2p3/2 of Ni in NiCp2, bonded to 3 C, and to 4 Mo of the surface; its own record has a doubt; its sort is unchecked against measurements", "r²SCAN": 852.76, "RPBE": 852.76, "PBEsol": 852.76}, {"member": "bare Ru(0001)", "note": "2p3/2 of Ni in NiCp2, bonded to 4 C, and to 3 Ru of the surface; its own record has a doubt; its sort is unchecked against measurements", "r²SCAN": 852.55, "RPBE": 852.55, "PBEsol": 852.57}], "agreement": {"margin": 0.1, "all methods": {"on_each_member's_sign": {"agree": 2, "disagree": 0}, "on_each_pair's_order": {"agree": 1, "disagree": 0}}, "RPBE against r²SCAN": {"on_each_member's_sign": {"agree": 2, "disagree": 0}, "on_each_pair's_order": {"agree": 1, "disagree": 0}, "mean_difference": 0.0, "mean_absolute_difference_as_percent_of_the_mean_size": 0.0, "mean_absolute_difference_in_changes_between_members_as_percent_of_their_mean_size": 0.0}, "PBEsol against r²SCAN": {"on_each_member's_sign": {"agree": 2, "disagree": 0}, "on_each_pair's_order": {"agree": 1, "disagree": 0}, "mean_difference": 0.01, "mean_absolute_difference_as_percent_of_the_mean_size": 0.0, "mean_absolute_difference_in_changes_between_members_as_percent_of_their_mean_size": 9.5}}}, {"quantity": "C 1s binding energy from the Fermi level, in eV", "methods_and_checks": ["Plane-wave PAW DFT in VASP 6.6.1, as the difference of total energies with and without a core hole, corrected on a surface for the hole's periodic images. Each functional takes the same structure, which r²SCAN+rVV10 in our DFT code relaxed, mostly from a learned potential's proposal. Each element's binding energies are tied to one measured line, so the functionals' agreement on their size shows little, and it's their changes between members that test them. The runs have a frozen core, and on our test molecules r²SCAN's 2p shifts of Al, Si, P and S were on average 6 to 7% larger than all-electron PySCF's, by up to 0.6 eV, and some metals' were off by as large a share or more. A small shift whose initial- and final-state parts nearly cancel can be off by a larger one. A member with unlike atoms of an element gives the sort that its note names. Unless the quantity names an element, that atom can be of another element from one member to the next, as the one that binds comes first. Outside metals each face has its own zero, its vacuum level, so a change of binding energy between faces includes that of their potentials, and spectra wouldn't show it as it stands. Members can differ in their site and coverage, and their own records have the known errors."], "members": [{"member": "bare Mo(110)", "note": "1s of C in NiCp2, bonded to H and 2 C, and to 3 Mo of the surface; its own record has a doubt; its sort is unchecked against measurements", "r²SCAN": 284.44, "RPBE": 284.48, "PBEsol": 284.61}, {"member": "bare Ru(0001)", "note": "1s of C in NiCp2, bonded to H and 2 C, and to 3 Ru of the surface; its own record has a doubt; its sort is unchecked against measurements", "r²SCAN": 284.64, "RPBE": 284.64, "PBEsol": 284.74}], "agreement": {"margin": 0.1, "all methods": {"on_each_member's_sign": {"agree": 2, "disagree": 0}, "on_each_pair's_order": {"agree": 1, "disagree": 0}}, "RPBE against r²SCAN": {"on_each_member's_sign": {"agree": 2, "disagree": 0}, "on_each_pair's_order": {"agree": 1, "disagree": 0}, "mean_difference": 0.02, "mean_absolute_difference_as_percent_of_the_mean_size": 0.0, "mean_absolute_difference_in_changes_between_members_as_percent_of_their_mean_size": 20.0}, "PBEsol against r²SCAN": {"on_each_member's_sign": {"agree": 2, "disagree": 0}, "on_each_pair's_order": {"agree": 1, "disagree": 0}, "mean_difference": 0.135, "mean_absolute_difference_as_percent_of_the_mean_size": 0.0, "mean_absolute_difference_in_changes_between_members_as_percent_of_their_mean_size": 35.0}}}, {"quantity": "shift from the substrate's own line, of a surface atom that the species has changed, in eV", "methods_and_checks": ["Plane-wave PAW DFT in VASP 6.6.1, as the difference of total energies with and without a core hole, corrected on a surface for the hole's periodic images. Each functional takes the same structure, which r²SCAN+rVV10 in our DFT code relaxed, mostly from a learned potential's proposal. Each element's binding energies are tied to one measured line, so the functionals' agreement on their size shows little, and it's their changes between members that test them. The runs have a frozen core, and on our test molecules r²SCAN's 2p shifts of Al, Si, P and S were on average 6 to 7% larger than all-electron PySCF's, by up to 0.6 eV, and some metals' were off by as large a share or more. A small shift whose initial- and final-state parts nearly cancel can be off by a larger one. A member with unlike atoms of an element gives the sort that its note names. Unless the quantity names an element, that atom can be of another element from one member to the next, as the one that binds comes first. Outside metals each face has its own zero, its vacuum level, so a change of binding energy between faces includes that of their potentials, and spectra wouldn't show it as it stands. Members can differ in their site and coverage, and their own records have the known errors."], "members": [{"member": "bare Mo(110)", "note": "3d5/2 of surface Mo bonded to 10 Mo, and to 2 C of the species; its own record has a doubt; its sort is unchecked against measurements", "r²SCAN": -0.11, "RPBE": -0.13, "PBEsol": -0.13}, {"member": "bare Ru(0001)", "note": "3d5/2 of surface Ru bonded to 9 Ru, and to 2 C of the species; its own record has a doubt; its sort is unchecked against measurements", "r²SCAN": -0.3, "RPBE": -0.28, "PBEsol": -0.26}], "agreement": {"margin": 0.1, "all methods": {"on_each_member's_sign": {"agree": 2, "disagree": 0}, "on_each_pair's_order": {"agree": 1, "disagree": 0}}, "RPBE against r²SCAN": {"on_each_member's_sign": {"agree": 2, "disagree": 0}, "on_each_pair's_order": {"agree": 1, "disagree": 0}, "mean_difference": 0.0, "mean_absolute_difference_as_percent_of_the_mean_size": 9.8, "mean_absolute_difference_in_changes_between_members_as_percent_of_their_mean_size": 21.1}, "PBEsol against r²SCAN": {"on_each_member's_sign": {"agree": 2, "disagree": 0}, "on_each_pair's_order": {"agree": 1, "disagree": 0}, "mean_difference": 0.01, "mean_absolute_difference_as_percent_of_the_mean_size": 14.6, "mean_absolute_difference_in_changes_between_members_as_percent_of_their_mean_size": 31.6}}}]}